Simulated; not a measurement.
{"formula": "Ta2PdS6", "space_group": "C2/m", "property": "point defect", "of": {"defect": "interstitial S"}, "method": {"name": "HSE06 supercell at one k-point, with the atoms held where r²SCAN+rVV10 left them after a search in PBEsol, and corrected for its size", "program": "VASP 6.6.1, with our DFT code for the band gap and the permittivities, our DFT code for the step to the valence-band top, and pydefect 0.10.1 for the correction", "known_error": "This sort of defect wasn't checked systematically, but donors' levels deeper than 0.1 eV were 0.3 eV from measured ones on average, and anion vacancies' 0.5 eV; those tests had no host whose gap r²SCAN closes. Any check of this hybrid's levels against measurement, here or in the notes, used r²SCAN's step from the supercell's highest filled level to the valence-band top. None was repeated with the hybrid's own step, which is used here. That step is calculated in our DFT code, and is taken to be the same in VASP."}, "notes": ["Charges from +2 to −2 were calculated, in a supercell of 54 atoms whose images lie 9.8 Å apart. There, at one mean-value k-point, away from Γ, VASP relaxed 15 defect structures with PBEsol, and then, with r²SCAN+rVV10, the best at each charge that the defect held. A relaxation stops, often at its first step in the second functional, once it is predicted to gain under 4 meV more in the first or 8 meV in the second, and that gain is counted. One that runs out of steps may have up to 50 meV left. The size correction (after Kumagai and Oba) uses a static permittivity of 6 to 62 by axis, from our DFT code's perturbation theory with r²SCAN. That functional gives this crystal next to no gap, so the permittivity is a rough one, from a coarse k-mesh that avoids the points of high symmetry, and with the response to a field in HSE06.", "Only its likeliest places were calculated, so a lower one may have been missed. Only the nearest neighbours are listed, so longer bonds may be left out.", "The values leave out spin–orbit coupling."], "caution": "Some of these results are doubtful; see the notes after them.", "values": {"host_band_gap_eV": 0.3, "stable_charges": [2, 0], "transition_levels": [{"charges": "+2/0", "above_valence_band_eV": 0.13, "below_conduction_band_eV": 0.17}]}, "structure": {"cell": {"a": 11.893, "b": 3.278, "c": 9.992, "beta": 115.71}, "sites": [["Pd", "2a", 0, 0, 0], ["Ta", "4i", 0.3151, 0, 0.7059], ["S", "4i", 0.0128, 0, 0.241], ["S", "4i", 0.2172, 0, 0.1277], ["S", "4i", 0.3397, 0, 0.4592]], "relaxed_in": "r²SCAN+rVV10", "starting_structure": "a measured one from the Crystallography Open Database"}, "ground_state": {"method": "r²SCAN+rVV10", "program": "our DFT code", "energy_above_hull_meV_per_atom": 0, "magnetic_order": "none"}, "notes_on_the_results": {"notes": ["VASP then ran HSE06 on three of the defect's structures and on the perfect cell, with the atoms held. Those are the states that were stable in r²SCAN or might become so, and the hybrid hasn't tested any other charge. The valence-band top is the perfect cell's highest level, moved by HSE06's own step from its k-point to the true top, and the gap of 0.3 eV is HSE06's by our DFT code. The step from the perfect cell's highest filled level to the valence-band top is 0.70 eV, by two HSE06 runs in our DFT code on r²SCAN+rVV10's structures: the perfect supercell at its one k-point, and the crystal's own cell on a k-mesh. Having only one k-point shifts that level, usually downwards through the exact exchange, and counting the step from it cancels that error.", "As the Fermi level rises through the gap, the defect's charge goes from +2 to 0. (+2/0) lies 0.13 eV above the valence-band top and 0.17 eV below the conduction-band bottom. It takes more than one electron at once (negative U), and there the charge +1 lies 0.10 eV higher by a hydrogen-like estimate. No negative state was found to be stable in the gap.", "Counting from the valence-band top, the study from r²SCAN+rVV10's energies, in the same gap, has (+2/0) at 0.16 eV.", "At a charge of 0, it has 1 S at 2.03 Å. At a charge of +2, it has 2 S at 2.13 Å and 1 Ta at 2.53 Å.", "That near the valence-band top, and at so high a charge, (+2/0) may not lie in the gap at all, given the error of the correction for the cell's size.", "The remaining notes are on the crystal's structure and ground state.", "The ground state's bands, in r²SCAN+rVV10, touch or overlap only slightly, and that functional can close a real gap."]}, "run_times": {"this_property": ["Our DFT code, r²SCAN single point (9 atoms, 54 k-points): 6 s on 4 vCPUs (AMD EPYC).", "Our DFT code, r²SCAN single point (9 atoms, 525 k-points): 9 s on 16 vCPUs (AMD EPYC).", "Our DFT code, r²SCAN single point with band energies, 3 runs (9 atoms, 288 k-points): from 7 s (bands at 63 k-points) to 29 s (bands at 1,215 k-points) on 16 vCPUs, summing to 50 s.", "Our DFT code, r²SCAN single point with band energies (9 atoms, 288 k-points, bands at 25 k-points): 15 s on 4 vCPUs (AMD EPYC).", "Our DFT code, HSE06 single point with band energies, 3 runs (9 atoms, 108 k-points): from 2.1 min (bands at 6 k-points) to 2.4 min (bands at 11 k-points) on 16 vCPUs (AMD EPYC), summing to 6.8 min.", "Our DFT code, HSE06 single point (9 atoms, 108 k-points): 93 s on 16 vCPUs (AMD EPYC).", "Our DFT code, r²SCAN single point with band energies (9 atoms, 108 k-points, bands at 4 k-points): 9 s on 4 vCPUs (AMD EPYC).", "Our DFT code, r²SCAN DFPT permittivity and Born charges with their ground state, stopped by an error (9 atoms, 54 k-points): 70 s on 16 vCPUs (AMD EPYC).", "Our DFT code, HSE06 DFPT permittivity and Born charges with their ground state (9 atoms, 54 k-points): 29 min on 16 vCPUs (AMD EPYC).", "Our DFT code, r²SCAN DFPT Γ-point phonons with their ground state (9 atoms, 54 k-points): 3.5 min on 16 vCPUs (AMD EPYC).", "pydefect, finite-size charge corrections, 14 runs: 2 to 3 s each on 4 vCPUs (AMD EPYC), summing to 40 s.", "Our DFT code, HSE06 single point of the perfect supercell for the step to the valence-band top (54 atoms, 1 k-point): 24 s on 16 vCPUs (Intel Xeon).", "Our DFT code, HSE06 single point with band edges for the step to the valence-band top (9 atoms, 120 k-points): 39 s on 16 vCPUs (Intel Xeon).", "Its runs, timed or not, include those on the perfect crystal, and the semilocal search for the defect's structures."]}}